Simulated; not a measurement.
{"formula": "CuTe", "space_group": "Pmmn", "property": "relaxed structure and ground state", "method": {"name": "r²SCAN0", "program": "dft", "in_general": "The crystal is relaxed with density functional theory in a plane-wave PAW code, using r²SCAN0, a hybrid of r²SCAN with a quarter of exact exchange, with spin. DFT starts from a learned potential's guess (PET-MAD or PET-OMat) where that lies near the starting structure, and from the starting structure too where the guess goes far. A few collinear magnetic orders are tried wherever a moment survives, and the relaxation keeps the starting symmetry unless such an order lowers it. All this is at 0 K, for perfectly ordered crystals, without zero-point energy, spin–orbit coupling, a Hubbard U or long-range dispersion forces. Here r²SCAN relaxes each crystal first and searches its magnetic orders. r²SCAN0 then relaxes it again on a coarser k-mesh, and its energy is corrected to the usual mesh by the change that r²SCAN shows between the two. In HSE06, where we tested it, that leaves an error of about 2 meV per atom in an insulator, and up to 20 in a metal. Where both functionals give a crystal no moments and a gap of over 0.15 eV, and r²SCAN shows that the coarser mesh displaces its structure, that is corrected in the same way."}, "notes": ["r²SCAN0 began from r²SCAN's result, and ran on a coarser k-mesh. Its energy is corrected to the usual mesh by the change that r²SCAN shows between the two, which in a metal leaves it uncertain by 5 to 20 meV per atom."], "values": {"volume_Å3_per_atom": 23.47, "density_g_per_cm3": 6.76, "formation_energy_eV_per_atom": -0.158, "band_gap_eV": 0.0, "magnetic_order": "none"}, "structure": {"origin_choice": 2, "cell": {"a": 3.087, "b": 4.121, "c": 7.381}, "sites": [["Cu", "2a", 0.25, 0.25, 0.0453], ["Te", "2b", 0.25, 0.75, 0.2619]], "relaxed_in": "r²SCAN0", "starting_structure": "a measured one from the Crystallography Open Database", "before_relaxation": {"space_group": "Pmmn", "origin_choice": 2, "cell": {"a": 3.155, "b": 4.092, "c": 6.956}, "sites": [["Cu", "2a", 0.25, 0.25, 0.0473], ["Te", "2b", 0.25, 0.75, 0.2787]]}}, "measured": ["Measured at an unlisted temperature: a = 3.155 Å, b = 4.092 Å and c = 6.956 Å (Pertlik, Mineralogy and Petrology 71, 149, 2001; COD 1526237). The relaxed volume is 4.6% larger. In the measured cell, the relaxed fractional coordinates put every atom within 0.12 Å of its measured place. One Te atom's 2 nearest Te in the measured crystal lie at a mean of 3.15 Å, and in the relaxed one the same atoms lie at a mean of 3.09 Å. Either the calculation or the measurement may be at fault, since published coordinates are often much less sure than the cell."], "notes_on_the_results": {"notes": ["Relaxed CuTe: space group Pmmn, 4 atoms in the primitive cell, 23.47 Å³ per atom, 6.76 g/cm³", "Neighbours: Cu has 4 Te (2 at 2.61 and 2 at 2.74 Å) and 6 Cu (4 at 2.66 and 2 at 3.09 Å). Te has 4 Cu (2 at 2.61 and 2 at 2.74 Å) and 2 Te at 3.09 Å.", "The strongest bonds, judged by their lengths, form layers, and the shortest contact between those is Te–Te at 4.36 Å.", "Formation energy: −0.158 eV per atom, from fcc Cu (space group Fm-3m) and trigonal Te (space group P3_121).", "Magnetism: no moments. No lower state with moments came from a search in r²SCAN, or from a start with high spins in r²SCAN0.", "r²SCAN had relaxed the crystal to 24.15 Å³ per atom.", "Band gap (r²SCAN0): none, so it is a metal."]}, "run_times": {"this_calculation": ["r²SCAN single point, 6 runs (4 atoms): from 4 s (336 k-points, light settings) to 15 s (336 k-points, spin-polarised, light settings) on 4 vCPUs, summing to 48 s.", "r²SCAN relaxation (4 atoms, 392 k-points, 7 steps): 12 s on 4 vCPUs (AMD EPYC).", "r²SCAN relaxation (4 atoms, 2,184 k-points, 6 steps): 12 s on 16 vCPUs (AMD EPYC).", "r²SCAN0 single point, 4 runs (4 atoms, 256 k-points): from 47 s to 4.5 min (spin-polarised) on 16 vCPUs, summing to 9.7 min.", "PBEsol+U single point (4 atoms, 24 k-points, spin-polarised): 4 s on 4 vCPUs (AMD EPYC).", "r²SCAN0 relaxation, 2 runs (4 atoms): 5.1 min (256 k-points, 10 steps) and 6.4 min (360 k-points, 8 steps) on 16 vCPUs (AMD EPYC).", "Together these used 5.8 vCPU-hours."]}}